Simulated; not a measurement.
{"material": "Au₃In on 3C-SiC(001)", "family": "contacts to silicon carbide", "design": {"semiconductor": "3C-SiC", "face": "(001)", "contact": "Au3In"}, "name": "Au₃In on 3C-SiC(001)", "semiconductor": "3C-SiC", "semiconductor_face": "(001)", "contact": "Au3In", "contact_structure": "relaxed from COD 1510500", "contact_space_group": "Pmmn", "spin": "none, so any magnetic order is left out", "terminating_element": null, "segregated_element": null, "method": "Periodic cells of alternating semiconductor and contact, each with two interfaces and its own orientation of the contact, which takes the strain. The learned potential PET-MAD chose each cell's endings and arrangement. Our DFT code then relaxed all but the semiconductor's middle in r²SCAN (PAW, 480 eV). A barrier joins r²SCAN's Fermi level to the bulk's HSE06 band edges through the electrostatic potential in that middle, with spin–orbit coupling in the valence edge. It and the interface energy are means of the cell's two interfaces. The interface energy is against the bulk semiconductor and the strained contact, whose strain energy is the learned potential's, at the chemical potentials given, which are in the middle of any range that is left free, and against the pure element for any added atoms. That with no reservoir has each cell at the potentials that favour it least, of those that the two crystals allow. A relaxation has settled once its forces are under 0.12 eV/Å and the next step promises under 0.03 eV, or once they are under 0.35 eV/Å and two steps have gained under 0.03 eV.", "check_against_measurements": {"summary": "This method failed its comparison with measurements on such contacts. Against 8 published barriers of cleanly laid or reacted contacts on bare 6H-SiC, it was 0.39 eV off (root mean square), and 0.18 eV too high on average. Seven more, on oxygen-covered 3C-SiC, were 0.71 eV too low. Over all 15, the difference between two contacts was 0.51 eV off, which is worse than the 0.41 eV of predicting none, and had the right sign in only 12 of 23 pairs that differ by 0.2 eV or more. Most compounds, and interface energies, are unchecked. The calculated gaps are 0.11 to 0.14 eV under the measured ones in Hara's thesis (Kyoto University). So these values are this method's, and aren't known to be a real contact's.", "properties": {}}, "notes": ["every interface is clean and at 0 K; the search lets the outer 3 to 4 Å of each crystal mix, which for a reactive metal can take up most or all of the contact, as that may be only 11 Å thick", "the search is short and can miss the lowest arrangement, and the barriers have no image lowering or band bending", "the k-mesh is shifted to leave out the zone's centre, so states at a band's very edge aren't sampled; a negative barrier means that the Fermi level lies in the band, and its size is rough", "VASP supplied the band edges' small steps from the k-mesh to the true extrema, and the spin–orbit shift"], "electron_barrier_eV": 0.17, "hole_barrier_eV": 2.05, "hse06_band_gap_eV": 2.22, "interface_energy_J_per_m2": 0.87, "interface_energy_with_no_reservoir_J_per_m2": 1.26, "values_are": "means over the cells", "cells_without_a_result": 0, "barrier_standard_error_eV": 0.19, "barrier_standard_error_is": "from the 0.27 eV by which such a contact's cells usually scatter", "chemical_potentials_against_the_elements_eV": {"Si": -0.36, "C": -0.36, "Au": -0.1, "In": -0.29}, "cells": [{"contact_face": "(001)", "contact_strains_percent": [2.1, -2.4], "area_angstrom2": 56.9, "formula": "C54Au32In8Si60", "electron_barrier_eV": 0.17, "hole_barrier_eV": 2.05, "interface_energy_J_per_m2": 0.77, "k_mesh": [4, 4, 1], "largest_force_eV_per_angstrom": 0.102, "relaxation_settled": true, "thickest_mixed_layer_angstrom": 0.0, "contact_atoms": 40, "contact_atoms_over_3.6_angstrom_from_the_semiconductors": 28, "structure_from_the_learned_potential": {"lattice_angstrom": [[6.157, 0.0, 0.0], [0.0, 9.236, 0.0], [0.02, 0.057, 34.945]], "species": ["In", "In", "Au", "Au", "Au", "Au", "Au", "Au", "Au", "Au", "Au", "Au", "Si", "Si", "Si", "Si", "Si", "Si", "C", "C", "C", "C", "C", "C", "Si", "Si", "Si", "Si", "Si", "Si", "C", "C", "C", "C", "C", "C", "Si", "Si", "Si", "Si", "Si", "Si", "C", "C", "C", "C", "C", "C", "Si", "Si", "Si", "Si", "Si", "Si", "C", "C", "C", "C", "C", "C", "Si", "Si", "Si", "Si", "Si", "Si", "C", "C", "C", "C", "C", "C", "Si", "Si", "Si", "Si", "Si", "Si", "C", "C", "C", "C", "C", "C", "Si", "Si", "Si", "Si", "Si", "Si", "C", "C", "C", "C", "C", "C", "Si", "Si", "Si", "Si", "Si", "Si", "C", "C", "C", "C", "C", "C", "Si", "Si", "Si", "Si", "Si", "Si", "C", "C", "C", "C", "C", "C", "Si", "Si", "Si", "Si", "Si", "Si", "Au", "Au", "Au", "Au", "Au", "Au", "Au", "Au", "Au", "In", "Au", "In", "Au", "Au", "In", "In", "Au", "Au", "Au", "Au", "Au", "Au", "Au", "Au", "In", "In", "Au", "Au"], "cartesian_positions_angstrom": [[4.661, 6.33, -14.22], [4.677, 2.869, -14.287], [1.59, 6.22, -14.211], [1.596, 3.02, -14.249], [1.498, -0.003, -14.115], [4.6, 9.207, -14.092], [3.105, 4.619, -12.243], [6.148, 4.62, -12.226], [3.061, 7.722, -12.174], [0.015, 7.717, -12.17], [3.065, 1.542, -12.184], [0.011, 1.542, -12.181], [1.554, 4.622, -10.374], [4.61, 4.623, -10.365], [4.614, 7.705, -10.347], [4.614, 1.545, -10.352], [1.539, 7.699, -10.33], [1.538, 1.55, -10.337], [4.617, 6.159, -9.272], [4.616, 3.087, -9.272], [1.539, 6.154, -9.268], [1.539, 3.091, -9.269], [4.616, 9.243, -9.261], [1.539, 9.243, -9.256], [-0.0, 6.158, -8.172], [-0.001, 3.086, -8.172], [3.078, 6.159, -8.17], [3.078, 3.086, -8.17], [6.156, 9.241, -8.165], [3.078, 9.241, -8.163], [-0.002, 7.698, -7.089], [-0.001, 1.546, -7.089], [3.078, 1.546, -7.087], [3.078, 7.698, -7.088], [-0.001, 4.622, -7.088], [3.078, 4.622, -7.088], [1.538, 1.543, -5.988], [1.538, 7.697, -5.989], [4.617, 7.697, -5.988], [4.618, 1.543, -5.988], [1.539, 4.62, -5.988], [4.617, 4.62, -5.988], [1.539, 3.081, -4.905], [1.539, 6.159, -4.905], [1.539, 0.002, -4.906], [4.618, 3.081, -4.904], [4.618, 6.158, -4.904], [4.618, 0.002, -4.905], [3.079, 0.0, -3.81], [3.079, 3.079, -3.81], [3.079, 6.157, -3.81], [6.157, 0.0, -3.81], [6.157, 3.079, -3.81], [6.157, 6.157, -3.81], [3.079, 1.539, -2.721], [3.079, 4.618, -2.721], [3.079, 7.696, -2.721], [6.157, 1.539, -2.721], [6.157, 4.618, -2.721], [6.157, 7.696, -2.721], [4.618, 7.696, -1.633], [4.618, 1.539, -1.633], [4.618, 4.618, -1.633], [1.539, 7.696, -1.633], [1.539, 1.539, -1.633], [1.539, 4.618, -1.633], [4.618, 0.0, -0.544], [4.618, 3.079, -0.544], [4.618, 6.157, -0.544], [1.539, 0.0, -0.544], [1.539, 3.079, -0.544], [1.539, 6.157, -0.544], [0.0, 6.157, 0.544], [0.0, 0.0, 0.544], [0.0, 3.079, 0.544], [3.079, 6.157, 0.544], [3.079, 0.0, 0.544], [3.079, 3.079, 0.544], [0.0, 7.696, 1.633], [0.0, 1.539, 1.633], [0.0, 4.618, 1.633], [3.079, 7.696, 1.633], [3.079, 1.539, 1.633], [3.079, 4.618, 1.633], [1.539, 4.618, 2.721], [1.539, 7.696, 2.721], [1.539, 1.539, 2.721], [4.618, 4.618, 2.721], [4.618, 7.696, 2.721], [4.618, 1.539, 2.721], [1.539, 6.157, 3.81], [1.539, 0.0, 3.81], [1.539, 3.079, 3.81], [4.618, 6.157, 3.81], [4.618, 0.0, 3.81], [4.618, 3.079, 3.81], [3.079, 3.078, 4.897], [3.079, 6.156, 4.896], [3.079, -0.002, 4.894], [6.158, 3.078, 4.895], [6.158, 6.155, 4.894], [6.158, -0.002, 4.893], [3.077, 7.695, 5.993], [6.157, 7.695, 5.99], [0.001, 1.536, 5.991], [3.079, 1.536, 5.994], [0.0, 4.617, 5.995], [3.079, 4.617, 5.998], [1.537, 7.694, 7.072], [4.62, 7.695, 7.071], [4.62, 1.536, 7.073], [1.539, 1.536, 7.074], [4.62, 4.615, 7.079], [1.538, 4.616, 7.079], [4.621, 9.231, 8.172], [4.621, 3.073, 8.171], [1.536, 9.231, 8.173], [1.539, 3.075, 8.174], [4.621, 6.16, 8.171], [1.535, 6.16, 8.176], [3.078, 9.21, 9.244], [3.081, 3.068, 9.252], [3.081, 6.176, 9.249], [0.002, 9.221, 9.26], [0.004, 3.054, 9.26], [6.155, 6.174, 9.266], [3.121, 4.632, 11.07], [6.123, 4.611, 11.077], [6.151, 1.508, 11.101], [3.078, 1.502, 11.084], [3.089, 7.706, 11.139], [6.136, 7.714, 11.137], [1.531, 3.092, 13.014], [4.586, 3.12, 13.008], [4.722, 6.139, 13.121], [1.607, 5.978, 13.095], [6.108, 0.053, 13.47], [3.047, 0.092, 13.49], [3.06, 2.392, 15.278], [3.01, 7.088, 15.266], [6.102, 2.436, 15.253], [6.056, 7.064, 15.444], [1.459, 0.131, 16.043], [1.493, 4.742, 15.841], [4.566, 0.122, 16.087], [4.541, 4.742, 15.854], [1.434, 2.504, 17.8], [1.449, 7.052, 17.923], [4.545, 2.566, 17.851], [4.533, 6.975, 17.944], [3.022, 0.176, 18.534], [2.899, 4.751, 18.521], [6.098, 0.178, 18.515], [6.103, 4.735, 18.888]]}, "structure_relaxed_in_r2scan": {"lattice_angstrom": [[6.157, 0.0, 0.0], [0.0, 9.236, 0.0], [0.044, 0.099, 34.961]], "species": ["In", "In", "Au", "Au", "Au", "Au", "Au", "Au", "Au", "Au", "Au", "Au", "Si", "Si", "Si", "Si", "Si", "Si", "C", "C", "C", "C", "C", "C", "Si", "Si", "Si", "Si", "Si", "Si", "C", "C", "C", "C", "C", "C", "Si", "Si", "Si", "Si", "Si", "Si", "C", "C", "C", "C", "C", "C", "Si", "Si", "Si", "Si", "Si", "Si", "C", "C", "C", "C", "C", "C", "Si", "Si", "Si", "Si", "Si", "Si", "C", "C", "C", "C", "C", "C", "Si", "Si", "Si", "Si", "Si", "Si", "C", "C", "C", "C", "C", "C", "Si", "Si", "Si", "Si", "Si", "Si", "C", "C", "C", "C", "C", "C", "Si", "Si", "Si", "Si", "Si", "Si", "C", "C", "C", "C", "C", "C", "Si", "Si", "Si", "Si", "Si", "Si", "C", "C", "C", "C", "C", "C", "Si", "Si", "Si", "Si", "Si", "Si", "Au", "Au", "Au", "Au", "Au", "Au", "Au", "Au", "Au", "In", "Au", "In", "Au", "Au", "In", "In", "Au", "Au", "Au", "Au", "Au", "Au", "Au", "Au", "In", "In", "Au", "Au"], "cartesian_positions_angstrom": [[4.638, 6.363, -14.23], [4.646, 2.814, -14.31], [1.585, 6.225, -14.197], [1.598, 3.003, -14.252], [1.505, 0.009, -14.138], [4.577, 9.202, -14.065], [3.116, 4.628, -12.283], [6.152, 4.62, -12.208], [3.064, 7.683, -12.162], [0.006, 7.698, -12.16], [3.068, 1.572, -12.179], [0.004, 1.56, -12.174], [1.576, 4.616, -10.364], [4.594, 4.619, -10.367], [4.614, 7.71, -10.332], [4.613, 1.538, -10.338], [1.54, 7.701, -10.316], [1.542, 1.537, -10.326], [4.618, 6.155, -9.277], [4.618, 3.087, -9.276], [1.542, 6.15, -9.268], [1.542, 3.084, -9.269], [4.616, 9.241, -9.252], [1.542, 9.239, -9.244], [0.0, 6.152, -8.185], [0.0, 3.085, -8.185], [3.081, 6.155, -8.181], [3.081, 3.083, -8.181], [6.157, 9.239, -8.168], [3.08, 9.239, -8.164], [-0.001, 7.693, -7.083], [-0.001, 1.547, -7.081], [3.08, 1.546, -7.078], [3.08, 7.694, -7.079], [-0.0, 4.619, -7.083], [3.08, 4.619, -7.082], [1.539, 1.543, -5.991], [1.539, 7.695, -5.992], [4.619, 7.694, -5.99], [4.619, 1.544, -5.989], [1.539, 4.619, -5.992], [4.618, 4.619, -5.992], [1.539, 3.08, -4.898], [1.539, 6.157, -4.899], [1.539, 0.0, -4.9], [4.618, 3.081, -4.897], [4.618, 6.156, -4.898], [4.618, 0.001, -4.9], [3.079, 0.0, -3.81], [3.079, 3.079, -3.81], [3.079, 6.157, -3.81], [6.157, 0.0, -3.81], [6.157, 3.079, -3.81], [6.157, 6.157, -3.81], [3.079, 1.539, -2.721], [3.079, 4.618, -2.721], [3.079, 7.696, -2.721], [6.157, 1.539, -2.721], [6.157, 4.618, -2.721], [6.157, 7.696, -2.721], [4.618, 7.696, -1.633], [4.618, 1.539, -1.633], [4.618, 4.618, -1.633], [1.539, 7.696, -1.633], [1.539, 1.539, -1.633], [1.539, 4.618, -1.633], [4.618, 0.0, -0.544], [4.618, 3.079, -0.544], [4.618, 6.157, -0.544], [1.539, 0.0, -0.544], [1.539, 3.079, -0.544], [1.539, 6.157, -0.544], [0.0, 6.157, 0.544], [0.0, 0.0, 0.544], [0.0, 3.079, 0.544], [3.079, 6.157, 0.544], [3.079, 0.0, 0.544], [3.079, 3.079, 0.544], [0.0, 7.696, 1.633], [0.0, 1.539, 1.633], [0.0, 4.618, 1.633], [3.079, 7.696, 1.633], [3.079, 1.539, 1.633], [3.079, 4.618, 1.633], [1.539, 4.618, 2.721], [1.539, 7.696, 2.721], [1.539, 1.539, 2.721], [4.618, 4.618, 2.721], [4.618, 7.696, 2.721], [4.618, 1.539, 2.721], [1.539, 6.157, 3.81], [1.539, 0.0, 3.81], [1.539, 3.079, 3.81], [4.618, 6.157, 3.81], [4.618, 0.0, 3.81], [4.618, 3.079, 3.81], [3.078, 3.078, 4.903], [3.079, 6.156, 4.901], [3.078, -0.0, 4.9], [6.158, 3.078, 4.903], [6.158, 6.156, 4.901], [6.158, -0.0, 4.899], [3.079, 7.696, 5.989], [6.159, 7.696, 5.986], [0.003, 1.537, 5.991], [3.078, 1.537, 5.992], [0.002, 4.618, 5.994], [3.079, 4.618, 5.994], [1.538, 7.694, 7.08], [4.621, 7.695, 7.076], [4.62, 1.535, 7.08], [1.541, 1.536, 7.086], [4.619, 4.619, 7.086], [1.54, 4.619, 7.089], [4.622, 9.23, 8.168], [4.622, 3.073, 8.164], [1.539, 9.23, 8.173], [1.542, 3.076, 8.173], [4.622, 6.164, 8.17], [1.538, 6.162, 8.174], [3.082, 9.208, 9.251], [3.086, 3.075, 9.249], [3.082, 6.18, 9.25], [0.001, 9.226, 9.262], [0.0, 3.069, 9.258], [6.156, 6.167, 9.266], [3.113, 4.632, 11.063], [6.136, 4.614, 11.089], [6.151, 1.516, 11.09], [3.072, 1.501, 11.078], [3.067, 7.71, 11.155], [6.148, 7.711, 11.129], [1.544, 3.087, 12.99], [4.562, 3.082, 13.022], [4.74, 6.185, 13.107], [1.647, 5.973, 13.116], [6.103, 0.035, 13.441], [3.028, 0.091, 13.513], [3.004, 2.381, 15.339], [2.992, 7.107, 15.338], [6.112, 2.448, 15.291], [6.053, 7.057, 15.501], [1.42, 0.128, 16.038], [1.48, 4.756, 15.792], [4.588, 0.145, 16.03], [4.517, 4.728, 15.712], [1.432, 2.477, 17.859], [1.421, 7.069, 17.994], [4.55, 2.609, 17.866], [4.526, 6.924, 17.975], [3.072, 0.159, 18.488], [2.87, 4.756, 18.494], [6.062, 0.172, 18.517], [6.081, 4.741, 18.963]]}}, {"contact_face": "(010)", "contact_strains_percent": [2.9, -5.6], "area_angstrom2": 47.4, "formula": "C45Au34In10Si50", "electron_barrier_eV": 0.17, "hole_barrier_eV": 2.05, "interface_energy_J_per_m2": 0.98, "rough_electron_barriers_at_the_semiconductors_upper_and_lower_faces_from_the_field_in_its_middle_eV": [0.24, 0.1], "k_mesh": [4, 4, 1], "largest_force_eV_per_angstrom": 0.075, "relaxation_settled": true, "thickest_mixed_layer_angstrom": 0.0, "contact_atoms": 44, "contact_atoms_over_3.6_angstrom_from_the_semiconductors": 34, "structure_from_the_learned_potential": {"lattice_angstrom": [[3.079, 6.157, 0.0], [-6.157, 3.079, 0.0], [2.803, -0.633, 39.569]], "species": ["Au", "Au", "Au", "In", "Au", "Au", "In", "Au", "Au", "Au", "Au", "Au", "Si", "Si", "Si", "Si", "Si", "C", "C", "C", "C", "C", "Si", "Si", "Si", "Si", "Si", "C", "C", "C", "C", "C", "Si", "Si", "Si", "Si", "Si", "C", "C", "C", "C", "C", "Si", "Si", "Si", "Si", "Si", "C", "C", "C", "C", "C", "Si", "Si", "Si", "Si", "Si", "C", "C", "C", "C", "C", "Si", "Si", "Si", "Si", "Si", "C", "C", "C", "C", "C", "Si", "Si", "Si", "Si", "Si", "C", "C", "C", "C", "C", "Si", "Si", "Si", "Si", "Si", "C", "C", "C", "C", "C", "Si", "Si", "Si", "Si", "Si", "C", "C", "C", "C", "C", "Si", "Si", "Si", "Si", "Si", "Au", "Au", "Au", "Au", "In", "Au", "In", "Au", "Au", "Au", "Au", "Au", "In", "In", "Au", "Au", "Au", "Au", "Au", "Au", "In", "In", "Au", "Au", "Au", "Au", "Au", "Au", "In", "In", "Au", "Au"], "cartesian_positions_angstrom": [[-3.145, 1.897, -15.886], [-4.521, 6.152, -14.193], [-0.076, 1.462, -16.049], [-1.533, 6.095, -14.345], [1.447, 5.994, -14.216], [-1.387, 3.237, -14.168], [-4.786, 3.173, -14.122], [-0.031, 1.61, -12.17], [-3.073, 7.671, -12.192], [-0.014, 7.719, -12.219], [0.029, 4.62, -12.171], [-3.053, 4.583, -12.176], [-1.548, 7.7, -10.343], [1.548, 4.632, -10.325], [-4.614, 4.636, -10.346], [-1.565, 1.549, -10.337], [-1.519, 4.615, -10.332], [-4.616, 3.09, -9.27], [1.544, 6.171, -9.25], [-1.537, 6.162, -9.258], [-1.546, 3.085, -9.249], [1.541, 3.086, -9.25], [-3.083, 3.08, -8.156], [0.002, 6.16, -8.161], [-3.075, 6.162, -8.159], [-3.073, 9.249, -8.159], [-0.002, 3.09, -8.162], [-3.088, 1.538, -7.076], [-3.072, 4.621, -7.083], [-0.001, 1.554, -7.081], [0.006, 4.622, -7.073], [-3.079, 7.706, -7.085], [-1.543, 1.545, -5.985], [-1.539, 4.618, -5.981], [-1.545, 7.706, -5.978], [-4.614, 4.62, -5.991], [1.545, 4.618, -5.976], [-4.618, 3.09, -4.898], [1.538, 3.073, -4.902], [1.537, 6.163, -4.903], [-1.538, 3.079, -4.9], [-1.537, 6.162, -4.904], [0.0, 6.157, -3.81], [-3.079, 3.079, -3.81], [-3.079, 6.157, -3.81], [0.0, 0.0, -3.81], [0.0, 3.079, -3.81], [-3.079, 1.539, -2.721], [-3.079, 4.618, -2.721], [-3.079, 7.696, -2.721], [0.0, 1.539, -2.721], [0.0, 4.618, -2.721], [1.539, 4.618, -1.633], [-1.539, 1.539, -1.633], [-1.539, 4.618, -1.633], [-1.539, 7.696, -1.633], [-4.618, 4.618, -1.633], [1.539, 6.157, -0.544], [-1.539, 3.079, -0.544], [-1.539, 6.157, -0.544], [-4.618, 3.079, -0.544], [1.539, 3.079, -0.544], [-3.079, 6.157, 0.544], [0.0, 0.0, 0.544], [0.0, 3.079, 0.544], [0.0, 6.157, 0.544], [-3.079, 3.079, 0.544], [-3.079, 7.696, 1.633], [0.0, 1.539, 1.633], [0.0, 4.618, 1.633], [-3.079, 1.539, 1.633], [-3.079, 4.618, 1.633], [-1.539, 4.618, 2.721], [-1.539, 7.696, 2.721], [-4.618, 4.618, 2.721], [1.539, 4.618, 2.721], [-1.539, 1.539, 2.721], [-1.539, 6.157, 3.81], [-4.618, 3.079, 3.81], [1.539, 3.079, 3.81], [1.539, 6.157, 3.81], [-1.539, 3.079, 3.81], [0.002, 3.073, 4.896], [0.0, 6.148, 4.896], [-3.077, 3.074, 4.896], [-3.081, 6.154, 4.894], [-0.001, -0.002, 4.893], [0.021, 1.533, 5.99], [-3.095, 7.693, 5.987], [-3.08, 1.534, 5.985], [-0.006, 4.613, 5.997], [-3.077, 4.61, 6.0], [-1.554, 7.688, 7.058], [-1.517, 1.534, 7.055], [-4.618, 4.604, 7.089], [-1.538, 4.602, 7.088], [1.532, 4.614, 7.081], [-4.622, 3.058, 8.17], [-1.554, 6.155, 8.168], [1.554, 6.161, 8.159], [-1.52, 3.057, 8.176], [1.53, 3.07, 8.184], [0.009, 6.428, 9.206], [-3.087, 6.111, 9.255], [-3.076, 2.804, 9.224], [-3.075, 9.19, 9.274], [-0.006, 3.098, 9.283], [0.074, 4.861, 11.007], [-3.004, 4.447, 11.01], [-3.056, 7.577, 11.115], [-0.016, 1.522, 11.084], [-0.25, 7.786, 12.053], [-1.306, 3.285, 12.945], [1.502, 2.864, 13.183], [-5.585, 2.948, 13.303], [-3.282, 3.754, 14.853], [0.858, 5.714, 13.635], [-1.994, 6.165, 13.677], [-0.494, 1.72, 15.115], [-0.705, 4.416, 15.813], [-5.637, 2.267, 16.056], [-4.232, 6.168, 16.125], [-3.109, 1.096, 15.897], [-3.414, 3.622, 17.65], [1.181, 5.356, 17.732], [-1.843, 6.046, 17.778], [-0.062, 1.476, 17.848], [-4.281, 6.039, 19.307], [-2.686, 1.426, 19.226], [-0.926, 3.758, 19.268], [-5.5, 2.194, 19.31], [-3.456, 3.737, 20.74], [1.113, 5.329, 20.753], [-1.745, 6.019, 20.835], [-0.154, 1.448, 20.854], [-0.742, 4.457, 22.917], [-5.562, 2.022, 22.472], [-4.498, 6.215, 22.413], [-2.789, 1.367, 22.36]]}, "structure_relaxed_in_r2scan": {"lattice_angstrom": [[3.079, 6.157, 0.0], [-6.157, 3.079, 0.0], [2.908, -0.644, 39.433]], "species": ["Au", "Au", "Au", "In", "Au", "Au", "In", "Au", "Au", "Au", "Au", "Au", "Si", "Si", "Si", "Si", "Si", "C", "C", "C", "C", "C", "Si", "Si", "Si", "Si", "Si", "C", "C", "C", "C", "C", "Si", "Si", "Si", "Si", "Si", "C", "C", "C", "C", "C", "Si", "Si", "Si", "Si", "Si", "C", "C", "C", "C", "C", "Si", "Si", "Si", "Si", "Si", "C", "C", "C", "C", "C", "Si", "Si", "Si", "Si", "Si", "C", "C", "C", "C", "C", "Si", "Si", "Si", "Si", "Si", "C", "C", "C", "C", "C", "Si", "Si", "Si", "Si", "Si", "C", "C", "C", "C", "C", "Si", "Si", "Si", "Si", "Si", "C", "C", "C", "C", "C", "Si", "Si", "Si", "Si", "Si", "Au", "Au", "Au", "Au", "In", "Au", "In", "Au", "Au", "Au", "Au", "Au", "In", "In", "Au", "Au", "Au", "Au", "Au", "Au", "In", "In", "Au", "Au", "Au", "Au", "Au", "Au", "In", "In", "Au", "Au"], "cartesian_positions_angstrom": [[-3.209, 1.738, -15.853], [-4.538, 6.258, -14.215], [0.038, 1.417, -16.019], [-1.588, 6.016, -14.322], [1.485, 6.054, -14.19], [-1.43, 3.131, -14.14], [-4.692, 3.195, -14.102], [0.003, 1.598, -12.157], [-3.084, 7.709, -12.209], [-0.028, 7.716, -12.184], [0.013, 4.614, -12.177], [-3.048, 4.573, -12.166], [-1.581, 7.691, -10.348], [1.539, 4.622, -10.333], [-4.595, 4.628, -10.344], [-1.544, 1.538, -10.347], [-1.513, 4.62, -10.328], [-4.619, 3.08, -9.27], [1.54, 6.163, -9.258], [-1.536, 6.163, -9.256], [-1.54, 3.074, -9.258], [1.539, 3.079, -9.254], [-3.08, 3.078, -8.172], [0.001, 6.162, -8.167], [-3.078, 6.158, -8.167], [-3.078, 9.24, -8.169], [0.0, 3.075, -8.167], [-3.08, 1.542, -7.078], [-3.079, 4.617, -7.08], [0.002, 1.539, -7.076], [-0.0, 4.619, -7.081], [-3.078, 7.699, -7.081], [-1.539, 1.541, -5.987], [-1.539, 4.618, -5.988], [-1.54, 7.698, -5.987], [-4.617, 4.618, -5.986], [1.539, 4.619, -5.988], [-4.618, 3.079, -4.899], [1.54, 3.08, -4.9], [1.539, 6.158, -4.9], [-1.539, 3.079, -4.9], [-1.54, 6.157, -4.9], [0.0, 6.157, -3.81], [-3.079, 3.079, -3.81], [-3.079, 6.157, -3.81], [0.0, 0.0, -3.81], [0.0, 3.079, -3.81], [-3.079, 1.539, -2.721], [-3.079, 4.618, -2.721], [-3.079, 7.696, -2.721], [0.0, 1.539, -2.721], [0.0, 4.618, -2.721], [1.539, 4.618, -1.633], [-1.539, 1.539, -1.633], [-1.539, 4.618, -1.633], [-1.539, 7.696, -1.633], [-4.618, 4.618, -1.633], [1.539, 6.157, -0.544], [-1.539, 3.079, -0.544], [-1.539, 6.157, -0.544], [-4.618, 3.079, -0.544], [1.539, 3.079, -0.544], [-3.079, 6.157, 0.544], [0.0, 0.0, 0.544], [0.0, 3.079, 0.544], [0.0, 6.157, 0.544], [-3.079, 3.079, 0.544], [-3.079, 7.696, 1.633], [0.0, 1.539, 1.633], [0.0, 4.618, 1.633], [-3.079, 1.539, 1.633], [-3.079, 4.618, 1.633], [-1.539, 4.618, 2.721], [-1.539, 7.696, 2.721], [-4.618, 4.618, 2.721], [1.539, 4.618, 2.721], [-1.539, 1.539, 2.721], [-1.539, 6.157, 3.81], [-4.618, 3.079, 3.81], [1.539, 3.079, 3.81], [1.539, 6.157, 3.81], [-1.539, 3.079, 3.81], [0.004, 3.084, 4.9], [0.001, 6.158, 4.904], [-3.078, 3.08, 4.906], [-3.082, 6.155, 4.9], [0.001, 0.001, 4.895], [0.019, 1.544, 5.979], [-3.093, 7.695, 5.982], [-3.076, 1.54, 5.999], [-0.001, 4.62, 6.002], [-3.077, 4.621, 6.003], [-1.565, 7.694, 7.065], [-1.505, 1.544, 7.064], [-4.615, 4.618, 7.098], [-1.538, 4.625, 7.1], [1.537, 4.624, 7.096], [-4.634, 3.066, 8.164], [-1.554, 6.169, 8.179], [1.566, 6.174, 8.162], [-1.515, 3.077, 8.171], [1.538, 3.083, 8.206], [0.018, 6.435, 9.22], [-3.077, 6.124, 9.292], [-3.079, 2.806, 9.202], [-3.073, 9.234, 9.28], [-0.008, 3.134, 9.296], [0.096, 4.878, 11.022], [-2.982, 4.396, 10.985], [-3.002, 7.651, 11.107], [0.022, 1.574, 11.084], [-0.17, 7.839, 12.042], [-1.2, 3.246, 12.955], [1.543, 2.914, 13.3], [-5.439, 3.047, 13.321], [-3.172, 3.887, 14.856], [1.027, 5.811, 13.599], [-1.9, 6.026, 13.247], [-0.601, 1.678, 15.172], [-0.601, 4.523, 15.608], [-5.79, 2.207, 15.982], [-4.39, 6.08, 16.159], [-3.2, 1.219, 15.891], [-3.561, 3.607, 17.646], [1.082, 5.291, 17.697], [-1.87, 6.008, 17.674], [-0.186, 1.371, 17.877], [-4.325, 5.995, 19.214], [-2.803, 1.369, 19.141], [-1.021, 3.719, 19.166], [-5.61, 2.114, 19.329], [-3.581, 3.684, 20.64], [1.111, 5.256, 20.663], [-1.802, 5.924, 20.729], [-0.197, 1.49, 20.776], [-0.593, 4.573, 22.82], [-5.496, 1.863, 22.465], [-4.497, 6.106, 22.354], [-2.724, 1.348, 22.174]]}}], "notes_on_the_results": {"notes": ["the search could add or remove atoms at the chemical potentials given, as if from a reservoir, and the interface energy includes what that gained; had the two crystals been their only source, with pure elements left over, the same cells would give 1.26 J/m², or less if those elements reacted in turn"]}, "run_times": ["structure search with the learned potential PET-MAD, 2 runs (139 to 154 atoms): 666 to 827 s each on 16 vCPUs (AMD EPYC).", "r²SCAN relaxation in our DFT code, 2 runs (139 to 154 atoms): 314 to 389 s each on 16 vCPUs (AMD EPYC).", "r²SCAN single point in our DFT code (154 atoms): 288 s on 16 vCPUs (AMD EPYC).", "r²SCAN single point in our DFT code (139 atoms): 127 s on 16 vCPUs (AMD EPYC)."]}